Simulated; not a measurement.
{"formula": "Sr3Ti2TaO9", "space_group": "P-3m1", "property": "plasma frequency and Fermi velocity", "method": {"name": "r²SCAN+U (U = 1.4 eV on Ti)", "program": "The DFT code and BoltzTraP2 26.3.1", "known_error": "In our tests on 28 metals, its plasma frequencies missed the measured ones by 13% in the median and were mostly too high, most of all in the magnets Fe and FeSn, at 1.7 and 2.6 times the measured."}, "notes": ["BoltzTraP2 interpolated the bands from 204 irreducible k-points. The sums over the Fermi surface are at 300 K, without spin–orbit coupling. The plasma frequency is Drude's, unscreened. All electrons are taken to have one mean free path λ, which isn't calculated. Correlations that make electrons heavier are left out.", "These figures depend on the U, and this method can leave a real Mott insulator metallic.", "These are the figures of the magnetic order that is given, and can change much with that order.", "The remaining notes are on the crystal's structure and ground state.", "r²SCAN+U can choose the wrong magnetic order, or give one to a crystal that really has none."], "caution": "The crystal's structure or ground state is in some doubt; see the notes after the results.", "structure": {"cell": {"a": 5.597, "c": 6.863}, "sites": [["Sr", "1a", 0, 0, 0], ["Sr", "2d", "1/3", "2/3", 0.3278], ["Ti", "2d", "1/3", "2/3", 0.8419], ["Ta", "1b", 0, 0, 0.5], ["O", "3e", 0.5, 0, 0], ["O", "6i", 0.1667, 0.8333, 0.6669]], "relaxed_in": "r²SCAN+U (U = 1.4 eV on Ti)", "starting_structure": "a guess, made by putting other elements into another crystal's structure, and relaxing or resizing it with learned potentials"}, "values": {"plasma_frequency_eV": 2.0, "rms_fermi_velocity_1e5_m_per_s": 3.48, "resistivity_times_mean_free_path_1e-16_ohm_m2": 43.5, "lowest_plasma_frequency_eV": 0.62, "highest_plasma_frequency_eV": 2.4, "resistivity_times_mean_free_path_along_best_axis_1e-16_ohm_m2": 30.0, "resistivity_times_mean_free_path_along_worst_axis_1e-16_ohm_m2": 433}, "ground_state": {"method": "r²SCAN+U", "program": "dft", "energy_above_hull_meV_per_atom": 0, "magnetic_order": "antiferromagnetic"}, "notes_on_the_results": {"notes": ["The plasma frequency is 2.40 eV in the ab plane and 0.62 along c, with a root mean square of 2.00. On their own k-mesh, these sums have 0.16 states per eV and atom at the Fermi level.", "The resistivity times λ is 30.0 × 10⁻¹⁶ Ω m² in the ab plane and 433 along c, with a harmonic mean of 43.5.", "The remaining notes are on the crystal's structure and ground state.", "The Ti ions lie on a symmetry axis and, by a rough count from the net moment, may have their d level partly filled, and no run started from a Jahn–Teller distortion that alternates from ion to ion. So r²SCAN+U could have missed a gap that needs such a distortion, or an order of the orbitals or charges.", "The ground state's Fermi level lies about 0.4 eV above a gap of about 2.9 eV, with 2 electrons between them for every 30 atoms.", "The crystal comes out as a metal with its U, which suits insulators: a U favours moments, and an order of charges or orbitals that would open a gap can be missed."]}, "run_times": {"this_property": ["r²SCAN+U single point with band energies, 5 runs (30 atoms, 243 k-points, spin-polarised): from 31 s (bands at 31 k-points) to 2.4 min (bands at 320 k-points) on 16 vCPUs (AMD EPYC), summing to 6.9 min.", "BoltzTraP2, band interpolation and Boltzmann transport, 3 runs (30 atoms, 12 bands): from 3 s (31 irreducible k-points) to 3 s (204 irreducible k-points) on 4 vCPUs (AMD EPYC), summing to 9 s.", "Together these used 1.9 vCPU-hours."]}}